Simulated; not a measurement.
{"formula": "Co2PdTe3", "space_group": "P2_1/m", "property": "electric field gradients and quadrupole couplings", "method": {"name": "r²SCAN+rVV10", "program": "our DFT code", "known_error": "In our tests on 74 crystals, none a known magnet or with a U, 83 quadrupole couplings lay typically 10% from the measured ones, but small ones can be far off, and in four salts with nearly degenerate d orbitals Fe's Mössbauer splittings were mostly 1.6 to 3 times too large."}, "notes": ["The gradients are for atoms at rest. Vzz is the tensor's principal value of largest size. A coupling is the size of eQVzz/h, for the isotope's tabulated quadrupole moment Q (Stone, IAEA, INDC(NDS)-0833, 2021). A site's number counts its element's sites in the structure's order.", "Spin–orbit coupling is left out, which can move the gradients at and beside Te. In our tests it moved some heavy elements' by next to nothing, and Bi's in Bi₂Se₃ by over half.", "The gradient at Pd is what is left of large parts that cancel. In our repeats of gradients over 0.3 × 10²¹ V/m² that passed our other checks, our DFT code's and VASP's sizes differed by over a quarter at 3 of 36 sites of Pd and 12 of 55 of Pt.", "The gradients are those of the magnetic state, whose order, uneven filling of the orbitals or slight distortion can give a site a gradient or an asymmetry that the structure's symmetry forbids. Where it makes a site's atoms differ, the largest is given. An NQR line leaves out the hyperfine field of that order, which would split it.", "The remaining notes are on the crystal's structure and ground state.", "r²SCAN+rVV10 can give a metal moments that are too large, or that the real one lacks, and can choose the wrong order.", "r²SCAN puts the magnetic metals Cr, Fe and Co too low in energy beside many of their compounds, so this crystal's energy above the hull may be too high."], "caution": "Some of these results are doubtful; see the notes after them.", "structure": {"cell": {"a": 7.46, "b": 3.753, "c": 9.92, "beta": 104.09}, "sites": [["Co", "2e", 0.0387, 0.25, 0.4291], ["Co", "2e", 0.5903, 0.25, 0.0888], ["Pd", "2e", 0.2287, 0.25, 0.6988], ["Te", "2e", 0.5914, 0.25, 0.836], ["Te", "2e", 0.7199, 0.25, 0.4976], ["Te", "2e", 0.9399, 0.25, 0.1684]], "relaxed_in": "r²SCAN+rVV10", "starting_structure": "a calculated one from the Alexandria database"}, "values": {"sites": {"Co1": {"Vzz_1e21_V_per_m2": 4.36, "asymmetry": 0.44, "Vzz_axis": "at 49° to its shortest bond (to Co)", "isotope": "59Co", "quadrupole_coupling_size_MHz": 44.3, "highest_NQR_line_MHz": 9.3}, "Co2": {"Vzz_1e21_V_per_m2": 6.26, "asymmetry": 0.16, "Vzz_axis": "towards a neighbouring Te", "isotope": "59Co", "quadrupole_coupling_size_MHz": 63.6, "highest_NQR_line_MHz": 13.6}, "Pd": {"Vzz_1e21_V_per_m2": -4.59, "asymmetry": 0.03, "isotope": "105Pd", "quadrupole_coupling_size_MHz": 73.2, "highest_NQR_line_MHz": 22.0}, "Te1": {"Vzz_1e21_V_per_m2": -15.8, "asymmetry": 0.51}, "Te2": {"Vzz_1e21_V_per_m2": -17.0, "asymmetry": 0.78}, "Te3": {"Vzz_1e21_V_per_m2": 12.1, "asymmetry": 0.43}}}, "ground_state": {"method": "r²SCAN+rVV10", "program": "our DFT code", "energy_above_hull_meV_per_atom": 133, "magnetic_order": "ferrimagnetic"}, "notes_on_the_results": {"notes": ["By Löwdin's projections, Co1's d orbitals hold 7.79 electrons, and dxy + dx²−y² − (dxz + dyz)/2 − dz² is +0.15, with z along the axis of Vzz; Co2's d orbitals hold 7.81 electrons, and dxy + dx²−y² − (dxz + dyz)/2 − dz² is +0.24, with z along the axis of Vzz. These counts move charge from anions to cations, so they compare only between sites with like neighbours, and to about 0.03 electron. A positive imbalance makes Vzz more positive, but uneven p orbitals, which aren't counted, often outweigh it.", "At Pd, Te1, Te2 and Te3, a coarser mesh of k-points may change the gradient by up to a quarter, or by 0.04 × 10²¹ V/m² where it is small."]}, "run_times": {"this_property": ["Our DFT code, r²SCAN+rVV10 single point with electric field gradients, 2 runs (12 atoms, spin-polarised): 50 s (330 k-points) and 3.8 min (700 k-points) on 16 vCPUs.", "Our DFT code, r²SCAN+rVV10 single point (12 atoms, 330 k-points, spin-polarised): 2.0 min on 16 vCPUs (Intel Xeon).", "Together these used 1.8 vCPU-hours."]}}